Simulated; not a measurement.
{"formula": "Ta3Nb5", "space_group": "P4/mmm", "property": "surface energy and work function", "of": {"face": "(1 0 0)", "terminations": ["TaNb3, with Ta2Nb2 at 1.65 Å beneath it as cut", "Ta2Nb2, with TaNb3 at 1.65 Å beneath it as cut"]}, "method": {"name": "r²SCAN on a slab", "program": "dft", "known_error": "In our r²SCAN tests, work functions were 0.2 eV too low on average and up to 0.7 (37 faces of 16 crystals), and five elements' mean surface energies within 21% of measurement; compounds' are untested."}, "notes": ["The surface stress is rough: in our test on one face of a metal, it went from 0.8 to 1.9 N/m with the mesh and the thickness.", "The cut breaks 27.5 Ta–Nb (2.86 to 2.87 Å), 20.6 Nb–Nb (2.85 to 3.30 Å) and 6.9 Ta–Ta (3.30 Å) bonds per nm², for the two new faces together.", "The slab's two sides differ, so its energy and stress are their means, and any pair of numbers is in the order of the terminations.", "The slab is bare and stoichiometric. A learned potential (PET-OMat) chose its cut and starting positions, from which r²SCAN relaxed it, with its middle held. A reconstruction may have been missed, and no other thickness was tried.", "The values leave out spin–orbit coupling."], "values": {"mean_surface_energy_J_per_m2": 2.52, "work_function_eV": [3.59, 3.6], "mean_tensile_surface_stress_averaged_over_directions_N_per_m": 0.4, "outer_atoms_move_out_from_slab_middle_A": [{"Ta": -0.27, "Nb": -0.19}, {"Ta": -0.26, "Nb": -0.19}]}, "structure": {"cell": {"a": 3.303, "c": 13.227}, "sites": [["Ta", "1a", 0, 0, 0], ["Ta", "2h", 0.5, 0.5, 0.3753], ["Nb", "1b", 0, 0, 0.5], ["Nb", "2g", 0, 0, 0.2491], ["Nb", "2h", 0.5, 0.5, 0.1258]], "relaxed_in": "r²SCAN", "starting_structure": "a calculated one from the Alexandria database", "slab": {"atoms": 32, "thickness_A": 13.2, "surface_cell": {"a": 3.3, "b": 13.23, "gamma": 90.0}}}, "ground_state": {"method": "r²SCAN", "program": "dft", "energy_above_hull_meV_per_atom": 7, "magnetic_order": "none"}, "notes_on_the_results": {"notes": ["Another cut of this face gives 2.68 J/m²."]}, "run_times": {"this_property": ["The learned potential PET-OMat, first guess at the structure, which DFT may not use (8 atoms): 8 s on 4 vCPUs (Intel Xeon).", "The learned potential PET-OMat, screening and relaxations of candidate slabs, 4 runs (at most 112 atoms): from 19 s (1 face) to 2.5 min (15 faces) on 16 vCPUs, summing to 3.6 min.", "r²SCAN relaxation in a fixed cell, 3 runs (cell with vacuum, 5 steps): from 30 s (40 atoms, 24 k-points) to 47 s (32 atoms, 33 k-points) on 16 vCPUs, summing to 2.0 min.", "r²SCAN relaxation in a fixed cell (8 atoms, 121 k-points, cell with vacuum, 3 steps): 16 s on 4 vCPUs (AMD EPYC).", "r²SCAN single point, 3 runs (cell with vacuum): from 42 s to 47 s (both of those: 32 atoms, 85 k-points) on 16 vCPUs, summing to 2.3 min.", "r²SCAN single point, 4 runs (8 atoms): from 19 s (1,445 k-points) to 1.7 min (1,680 k-points) on 4 vCPUs, summing to 2.9 min.", "Together these used 2.3 vCPU-hours.", "These runs were for 4 cuts of its faces together."]}}